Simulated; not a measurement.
{"formula": "YB4", "space_group": "P4/mbm", "property": "relaxed structure and ground state", "method": {"name": "revPBE+D3", "program": "dft", "in_general": "The crystal is relaxed with density functional theory in a plane-wave PAW code, using revPBE+D3, with spin. That is revPBE, a GGA functional, with the D3(BJ) correction for dispersion forces. DFT starts from a learned potential's guess (PET-MAD or PET-OMat) where that lies near the starting structure, and from the starting structure too where the guess goes far. A few collinear magnetic orders are tried wherever a moment survives, and the relaxation keeps the starting symmetry unless such an order lowers it. All this is at 0 K, for perfectly ordered crystals, without zero-point energy, spin–orbit coupling or a Hubbard U."}, "values": {"volume_Å3_per_atom": 9.83, "density_g_per_cm3": 4.46, "formation_energy_eV_per_atom": -0.658, "band_gap_eV": 0.0, "magnetic_order": "none"}, "structure": {"cell": {"a": 7.031, "c": 3.976}, "sites": [["Y", "4g", 0.1821, 0.6821, 0], ["B", "4e", 0, 0, 0.2028], ["B", "4h", 0.4132, 0.9132, 0.5], ["B", "8j", 0.039, 0.1768, 0.5]], "relaxed_in": "revPBE+D3", "starting_structure": "a calculated one from the Materials Project", "before_relaxation": {"space_group": "P4/mbm", "cell": {"a": 7.104, "c": 4.019}, "sites": [["Y", "4g", 0.1823, 0.6823, 0], ["B", "4e", 0, 0, 0.203], ["B", "4h", 0.4128, 0.9128, 0.5], ["B", "8j", 0.0383, 0.1758, 0.5]]}}, "notes_on_the_results": {"notes": ["Relaxed YB₄: space group P4/mbm, 20 atoms in the primitive cell, 9.83 Å³ per atom, 4.46 g/cm³", "Neighbours: Y has 18 B at 2.70 to 3.04 Å and 5 Y (1 at 3.62 and 4 at 3.64 Å). B1 has 5 B (1 at 1.61 and 4 at 1.74 Å) and 4 Y at 2.70 Å. B2 has 3 B (2 at 1.70 and 1 at 1.73 Å) and 6 Y (4 at 2.82 and 2 at 3.04 Å). B3 has 5 B (1 at 1.70, 2 at 1.74 and 2 at 1.80 Å) and 4 Y (2 at 2.71 and 2 at 2.79 Å).", "Formation energy: −0.658 eV per atom, from hcp Y (space group P6_3/mmc) and α-rhombohedral B (space group R-3m).", "Magnetism: no moments survive from a start with parallel spins.", "Band gap (revPBE+D3): none, so it is a metal. Its electrons could fill whole bands, but these overlap the next by at least 0.86 eV. The density of states at the Fermi level, averaged over about 0.1 eV, is 0.10 per eV per atom."]}, "run_times": {"this_calculation": ["revPBE+D3 single point, 4 runs (20 atoms): from 5 s (48 k-points, spin-polarised) to 12 s (160 k-points, spin-polarised, light settings) on 4 vCPUs, summing to 33 s.", "revPBE+D3 relaxation (20 atoms, 180 k-points, 6 steps): 4 s on 16 vCPUs (AMD EPYC).", "revPBE+D3 single point with band energies (20 atoms, 216 k-points, bands at 138 k-points): 4 s on 16 vCPUs (AMD EPYC).", "s-dftd3, D3 dispersion energies at several volumes (20 atoms): 1 s on 4 vCPUs (Intel Xeon).", "Together these used 4.4 vCPU-minutes."]}}